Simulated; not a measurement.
{"material": "amorphous SiO₂/largely crystalline HfO₂ with an oxide layer of 75% Pm and 25% W", "family": "dipole layers between amorphous silica and largely crystalline hafnia", "design": {"dopant": "W", "codopant": "Pm", "share": 75}, "added_cations_1e14_per_cm2": {"Pm": 5.44, "W": 1.81}, "method": "Learned potentials made this structure. NEP89 quenched the two films, and PET-MAD relaxed them, and then, with every mass set to 25 u, melted the middle of the stack at 5000 K, held it at 3200 K for 4.5 ps, cooled it to 1400 K in 9 ps and then to 100 K, and relaxed it. r²SCAN in our DFT code at 500 eV (PAW, Γ point, dipole correction) then relaxed it for up to 12 steps, towards 0.12 eV/Å. Atoms tagged 0 stayed where the potentials put them, and those tagged 2 moved as one body. The undoped stacks' and crystalline oxides' values were calculated beforehand in our DFT code, with the same PAW files. A threshold shift is the vacuum step of a blank, which is the same stack with a layer of HfO₂, less this stack's. The learned potential is poor for open 4f shells, so it melted La in place of Pm, and only the DFT relaxation tells the two apart. There Pm is trivalent, with its 4f electrons held in the core, so their levels are left out of the gap.", "check_against_measurements": "This method missed its check: for six elements, differences between mean shifts were 0.32 V off, where 0.25 was allowed and predicting no change gives 0.44. That supports a large change's direction, and not its size. The other quantities are unchecked. No measured shift was compared for Pm. No measured shift was compared for W.", "limits": "There is no silicon channel, gate metal or fixed charge, and the layer was put at the interface by hand. The potentials have no explicit long-range electrostatics. PET-MAD's energies favour large dipoles more than r²SCAN's do, so it probably exaggerates differences between layers. The slab's free faces can set its gap. The melt's height is fixed by an assumed volume for each oxide, which the added thickness mostly repeats.", "note": "This is one small glass. Its step scatters from glass to glass by 0.6 to 1.2 V, depending on the layer, so only the mean of many is a prediction. A state's shares are as our DFT code divides it among the atoms, and another division would give other shares.", "caution": "Some of these results are doubtful; see the notes after them.", "zero_of_the_shifts": "The blank only adds HfO₂ to HfO₂, which should shift nothing, yet its vacuum step lies 0.26 ± 0.05 V from that of the stack with no layer, for an unknown cause. So the zero of these shifts is unsure by about that much, and those from the blank were mostly more negative than the measured ones.", "threshold_shift_of_all_cells_V": {"mean": -0.418, "standard_error": 0.075, "cells": 128, "mean_from_the_stack_with_no_layer": -0.153}, "r2SCAN": {"vacuum_step_hafnia_less_silica_eV": -0.716, "slab_gap_eV": 2.948, "highest_filled_state_shares": {"O": 0.96, "Si": 0.0, "Hf": 0.04, "Pm": 0.0, "W": 0.0}, "lowest_empty_state_shares": {"O": 0.39, "Si": 0.0, "Hf": 0.03, "Pm": 0.03, "W": 0.54}, "threshold_shift_V": -0.855, "largest_force_left_eV_per_angstrom": 0.044, "dopants": {"Pm": {"effective_coordination_number": 5.43, "oxygen_bond_angstrom": 2.365, "share_of_its_oxygens_on_Si": 0.44, "share_of_its_oxygens_on_Hf": 0.52}, "W": {"effective_coordination_number": 4.49, "oxygen_bond_angstrom": 1.835, "share_of_its_oxygens_on_Si": 0.0, "share_of_its_oxygens_on_Hf": 0.7}}, "Si_O_Si_bridges": 43, "oxygens_on_one_Si": 10, "O_O_bonds": 0}, "structure_from_the_learned_potentials": {"cell_angstrom": [10.5, 10.5, 30.0], "elements": "O Si Si O O Si Si O O Si O O O O O O Si Si O O O O O Si O O O O O Si O O Si Si Si O O O O O Si O Si O O Si O Si O O O O O O Si Si Si O Si O Si O O O O O Si Si Si O O O O O O O Hf O O Hf Hf O Hf O Hf O O Hf O O O Hf O O Hf O Hf O O Hf O O O O Hf O O O Hf Hf O O O Hf O Hf O Hf O O O Hf O Hf O Hf O O O Hf O O Hf O O Hf O Hf O O O Hf O O O O O O Pm Pm Pm O O O O O O Pm O O O Pm Pm W O W O", "tags": "01110110100100100000110011110000010110001101001101000110001101001101100012212112121121211212222111121122221221122221211121122112121112212211212211111111111111111111111", "positions_angstrom": [[3.617, 1.126, 7.627], [1.292, 1.94, 10.927], [7.487, 0.196, 11.853], [8.065, 0.881, 10.486], [2.63, 7.328, 5.8], [7.69, 7.689, 11.627], [0.443, 4.652, 12.068], [6.095, 4.151, 6.037], [1.387, 1.518, 12.521], [1.507, 3.139, 6.423], [9.418, 0.23, 6.254], [1.263, 7.945, 9.95], [2.141, 4.634, 6.184], [0.182, 6.115, 6.246], [6.059, 3.039, 10.484], [10.441, 2.784, 6.09], [6.279, 2.517, 6.227], [1.749, 6.162, 6.576], [7.219, 9.412, 7.105], [8.988, 1.961, 8.177], [2.714, 1.309, 14.832], [6.169, 1.065, 12.217], [2.459, 2.173, 5.526], [8.832, 9.543, 7.206], [7.35, 3.241, 12.988], [4.324, 8.409, 11.235], [7.03, 9.166, 11.668], [4.845, 8.386, 13.934], [9.32, 8.074, 6.81], [2.61, 7.685, 8.896], [4.846, 8.746, 6.567], [6.202, 2.205, 7.826], [6.778, 5.261, 7.027], [1.948, 6.397, 13.832], [9.443, 6.507, 7.182], [0.124, 1.126, 10.201], [4.732, 3.264, 12.852], [1.699, 2.822, 8.018], [9.465, 6.393, 8.813], [7.808, 2.2, 5.775], [3.786, 8.57, 12.765], [6.418, 6.772, 11.017], [3.26, 8.761, 6.343], [9.832, 4.23, 13.153], [5.09, 1.649, 5.511], [9.194, 1.832, 6.552], [2.69, 1.72, 10.141], [2.042, 0.464, 13.609], [9.324, 9.931, 8.705], [9.088, 7.903, 10.797], [3.969, 6.852, 9.209], [2.619, 8.9, 7.821], [6.53, 4.688, 8.527], [3.05, 10.025, 12.821], [6.064, 2.704, 12.11], [3.077, 2.262, 8.654], [6.088, 8.315, 7.473], [6.265, 6.781, 6.983], [10.32, 7.084, 10.085], [1.788, 4.989, 12.969], [3.602, 1.123, 5.996], [0.857, 3.481, 11.034], [8.343, 5.433, 6.683], [1.749, 6.509, 8.184], [8.641, 0.21, 13.001], [2.574, 7.492, 12.852], [5.746, 3.326, 8.904], [9.243, 0.891, 9.394], [5.183, 7.515, 10.208], [5.972, 8.356, 9.106], [3.092, 10.142, 5.493], [4.138, 3.494, 8.754], [0.786, 10.352, 14.439], [0.368, 7.984, 22.483], [0.417, 9.736, 24.438], [9.254, 1.52, 18.662], [1.783, 9.734, 22.963], [2.721, 9.692, 17.092], [4.281, 0.725, 19.279], [7.032, 2.727, 22.982], [2.882, 9.609, 19.127], [5.62, 0.982, 22.493], [1.432, 0.676, 16.494], [1.879, 2.694, 20.752], [9.623, 4.478, 24.074], [4.366, 8.44, 19.613], [8.475, 9.732, 24.503], [10.091, 4.694, 20.456], [1.066, 6.18, 20.853], [8.143, 4.477, 22.695], [7.665, 9.614, 15.714], [7.031, 6.228, 22.981], [3.218, 9.732, 24.498], [8.477, 6.231, 24.503], [1.782, 2.733, 22.961], [6.994, 9.761, 20.896], [0.164, 8.017, 20.388], [6.158, 2.981, 18.217], [8.373, 2.06, 16.14], [7.035, 9.729, 22.977], [1.687, 9.877, 20.788], [5.537, 0.598, 16.436], [5.661, 2.727, 24.454], [5.616, 4.477, 22.495], [1.781, 6.234, 22.963], [2.898, 7.984, 22.679], [9.372, 6.68, 19.686], [8.146, 7.979, 22.69], [9.622, 7.98, 24.073], [6.366, 4.358, 20.01], [7.185, 6.837, 15.949], [5.617, 7.973, 22.495], [8.476, 2.727, 24.507], [9.624, 0.981, 24.072], [5.662, 6.226, 24.454], [0.437, 1.141, 20.336], [0.366, 4.483, 22.482], [7.993, 0.973, 20.316], [7.116, 8.077, 18.448], [4.119, 6.928, 17.266], [0.419, 2.733, 24.439], [2.464, 3.191, 18.896], [6.913, 2.626, 20.837], [4.365, 4.481, 24.076], [5.661, 9.73, 24.444], [6.183, 8.086, 20.198], [6.731, 6.196, 20.828], [2.9, 0.982, 22.677], [1.444, 8.139, 18.889], [4.365, 7.98, 24.076], [5.13, 4.548, 15.998], [9.612, 10.051, 20.357], [8.299, 0.342, 17.1], [2.896, 4.486, 22.679], [0.418, 6.231, 24.44], [8.23, 6.482, 17.758], [0.371, 0.987, 22.481], [4.366, 0.98, 24.074], [9.621, 2.599, 20.856], [4.282, 4.298, 19.356], [8.148, 0.98, 22.687], [9.513, 3.26, 17.484], [3.219, 2.733, 24.49], [3.219, 6.234, 24.495], [8.378, 4.439, 19.144], [0.114, 5.916, 11.164], [10.178, 10.256, 16.723], [8.848, 4.815, 16.46], [9.43, 8.618, 14.705], [9.409, 2.081, 13.97], [7.676, 5.225, 14.387], [6.174, 5.612, 18.318], [0.614, 6.96, 14.542], [3.651, 2.368, 17.34], [9.757, 7.425, 16.93], [6.899, 0.523, 18.626], [0.545, 2.559, 16.319], [5.607, 8.558, 16.051], [2.678, 4.802, 17.538], [8.087, 7.134, 13.097], [2.886, 5.906, 15.035], [1.49, 6.892, 16.915], [3.416, 3.585, 14.582], [4.54, 5.23, 17.539], [1.619, 1.191, 18.599], [5.222, 1.481, 17.933], [0.536, 4.025, 18.787]]}, "structure_after_r2SCAN": {"cell_angstrom": [10.5, 10.5, 30.0], "elements": "O Si Si O O Si Si O O Si O O O O O O Si Si O O O O O Si O O O O O Si O O Si Si Si O O O O O Si O Si O O Si O Si O O O O O O Si Si Si O Si O Si O O O O O Si Si Si O O O O O O O Hf O O Hf Hf O Hf O Hf O O Hf O O O Hf O O Hf O Hf O O Hf O O O O Hf O O O Hf Hf O O O Hf O Hf O Hf O O O Hf O Hf O Hf O O O Hf O O Hf O O Hf O Hf O O O Hf O O O O O O Pm Pm Pm O O O O O O Pm O O O Pm Pm W O W O", "tags": "01110110100100100000110011110000010110001101001101000110001101001101100012212112121121211212222111121122221221122221211121122112121112212211212211111111111111111111111", "positions_angstrom": [[3.617, 1.126, 7.627], [1.213, 2.021, 10.812], [7.416, 0.199, 11.796], [7.997, 0.896, 10.433], [2.63, 7.328, 5.8], [7.664, 7.715, 11.536], [0.308, 4.635, 11.936], [6.095, 4.151, 6.037], [1.312, 1.684, 12.412], [1.507, 3.139, 6.423], [9.418, 0.23, 6.254], [1.25, 7.981, 9.919], [2.141, 4.634, 6.184], [0.182, 6.115, 6.246], [6.036, 3.035, 10.477], [10.441, 2.784, 6.09], [6.279, 2.517, 6.227], [1.749, 6.162, 6.576], [7.219, 9.412, 7.105], [8.988, 1.961, 8.177], [2.64, 1.2, 14.582], [6.066, 1.018, 12.15], [2.459, 2.173, 5.526], [8.832, 9.543, 7.206], [7.207, 3.186, 12.982], [4.325, 8.605, 11.062], [6.978, 9.166, 11.608], [4.617, 8.55, 13.78], [9.32, 8.074, 6.81], [2.61, 7.685, 8.896], [4.846, 8.746, 6.567], [6.202, 2.205, 7.826], [6.778, 5.261, 7.027], [1.989, 6.346, 13.534], [9.443, 6.507, 7.182], [0.098, 1.087, 10.164], [4.581, 3.191, 12.768], [1.699, 2.822, 8.018], [9.465, 6.393, 8.813], [7.808, 2.2, 5.775], [3.646, 8.573, 12.535], [6.359, 6.778, 11.017], [3.26, 8.761, 6.343], [9.65, 4.209, 12.958], [5.09, 1.649, 5.511], [9.194, 1.832, 6.552], [2.657, 1.752, 10.133], [1.868, 0.466, 13.362], [9.324, 9.931, 8.705], [9.044, 7.971, 10.694], [3.969, 6.852, 9.209], [2.619, 8.9, 7.821], [6.53, 4.688, 8.527], [2.636, 9.856, 12.529], [5.942, 2.653, 12.089], [3.077, 2.262, 8.654], [6.088, 8.315, 7.473], [6.265, 6.781, 6.983], [10.304, 7.138, 10.054], [1.65, 4.863, 12.862], [3.602, 1.123, 5.996], [0.688, 3.539, 10.804], [8.343, 5.433, 6.683], [1.749, 6.509, 8.184], [8.587, 0.21, 12.912], [2.804, 7.179, 12.432], [5.746, 3.326, 8.904], [9.205, 0.885, 9.384], [5.154, 7.544, 10.186], [5.972, 8.356, 9.106], [3.092, 10.142, 5.493], [4.138, 3.494, 8.754], [0.549, 10.45, 14.152], [0.309, 7.972, 22.035], [0.358, 9.723, 23.99], [9.201, 1.433, 18.313], [1.724, 9.722, 22.515], [2.549, 9.557, 16.676], [4.137, 0.822, 18.845], [6.973, 2.715, 22.533], [2.82, 9.601, 18.713], [5.561, 0.97, 22.045], [1.288, 0.616, 16.167], [1.796, 2.697, 20.318], [9.564, 4.466, 23.625], [4.372, 8.508, 19.142], [8.416, 9.719, 24.055], [10.027, 4.676, 20.018], [0.994, 6.144, 20.413], [8.084, 4.465, 22.246], [7.61, 9.5, 15.394], [6.973, 6.216, 22.533], [3.159, 9.72, 24.049], [8.418, 6.219, 24.055], [1.724, 2.721, 22.512], [6.956, 9.728, 20.46], [0.085, 7.994, 19.947], [6.105, 3.006, 17.788], [8.252, 1.86, 15.878], [6.976, 9.717, 22.528], [1.647, 9.885, 20.354], [5.38, 0.51, 16.083], [5.603, 2.715, 24.005], [5.557, 4.464, 22.047], [1.722, 6.222, 22.514], [2.839, 7.972, 22.231], [9.303, 6.655, 19.244], [8.087, 7.967, 22.241], [9.563, 7.968, 23.625], [6.253, 4.353, 19.61], [6.991, 6.757, 15.633], [5.558, 7.961, 22.046], [8.417, 2.715, 24.058], [9.565, 0.968, 23.624], [5.603, 6.213, 24.006], [0.354, 1.123, 19.903], [0.307, 4.47, 22.033], [7.907, 0.974, 19.934], [7.156, 8.143, 18.005], [4.084, 7.018, 16.843], [0.36, 2.721, 23.99], [2.394, 3.222, 18.492], [6.841, 2.627, 20.404], [4.306, 4.469, 23.627], [5.602, 9.717, 23.996], [6.17, 8.068, 19.741], [6.694, 6.188, 20.4], [2.841, 0.969, 22.229], [1.427, 8.088, 18.514], [4.306, 7.968, 23.627], [4.998, 4.543, 15.655], [9.565, 9.99, 19.935], [8.226, 0.135, 16.839], [2.837, 4.474, 22.231], [0.359, 6.219, 23.991], [8.167, 6.439, 17.294], [0.312, 0.975, 22.033], [4.307, 0.968, 23.625], [9.54, 2.578, 20.452], [4.205, 4.295, 18.967], [8.09, 0.968, 22.238], [9.319, 3.186, 17.14], [3.16, 2.72, 24.042], [3.16, 6.222, 24.046], [8.305, 4.409, 18.697], [0.072, 6.008, 11.17], [10.108, 10.072, 16.449], [8.657, 4.674, 16.007], [9.439, 8.652, 14.398], [9.312, 2.092, 13.855], [7.581, 5.215, 14.074], [6.058, 5.665, 17.974], [0.803, 7.248, 14.151], [3.57, 2.46, 16.873], [9.729, 7.259, 16.418], [6.772, 0.559, 18.259], [0.353, 2.477, 15.872], [5.582, 8.562, 15.745], [2.564, 4.952, 17.273], [8.131, 7.156, 12.977], [2.811, 5.825, 14.803], [1.545, 7.087, 16.468], [3.25, 3.503, 14.447], [4.436, 5.308, 17.16], [1.561, 1.173, 18.173], [5.132, 1.519, 17.512], [0.42, 3.928, 18.347]]}, "notes_on_the_results": {"known_limit": "Where our DFT code holds a lanthanide's 4f shell in the core, it uses pslibrary's PAW files with an added f projector. That projector was set by agreement with VASP, so a repeat in VASP isn't wholly independent. "}, "run_times": ["melt and quench of 2 cells with the learned potential PET-MAD, 64 runs (167 atoms): 3,200 to 5,192 s each on 4 vCPUs (AMD EPYC, Intel Xeon).", "r²SCAN relaxation in our DFT code, 128 runs (167 atoms): 168 to 844 s each on 16 vCPUs (AMD EPYC, Intel Xeon).", "HSE06 single point in our DFT code, 4 runs (167 atoms): 476 to 1,114 s each on 16 vCPUs (AMD EPYC, Intel Xeon)."]}